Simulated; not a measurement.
{"formula": "La6Co2In", "space_group": "C2/m", "property": "optical response and colour of a metal", "method": {"name": "r²SCAN", "program": "dft", "known_error": "In our tests on 21 metals, its reflectance near 633 nm missed the measured one by 4 percentage points in the median, but by 19 to 28 in copper, TiN and AuAl₂, and in an earlier test by 38 in VN."}, "notes": ["The spectrum is that of independent particles, without local fields or spin–orbit coupling. The free electrons' damping isn't calculated, but taken as 0.1 eV. The transitions between bands are smeared by 0.1 eV, and their lifetimes, which would smooth peaks and dips, are left out.", "A reflectance is a flat surface's at normal incidence, and the colour is that of its mirror reflection in daylight. They and ε are means over polarisations. The film is free-standing and has that mean ε, and the sunlight is AM1.5G. The sphere is far smaller than the wavelength, and a value for a range is a mean over photon energy.", "r²SCAN misplaces the f levels of La, so the transitions from or to them are unreliable.", "The lowest plasmon is taken as the first energy at which ε₁ rises through zero with an ε₂ under 2, or under 5 if that zero is sharp. The strongest peak of energy loss can lie far higher. Over 8 eV ε₁ often grazes zero, so the plasmon can be many eV wide, and another zero could have counted. Its energy hasn't been tested against measurement.", "The remaining notes are on the crystal's structure and ground state.", "r²SCAN puts the magnetic metals Cr, Fe and Co too low in energy beside many of their compounds, so one that has been made can seem unstable, most of all where that element is among its competing phases."], "caution": "The crystal's structure or ground state is in some doubt; see the notes after the results.", "structure": {"cell": {"a": 11.223, "b": 4.997, "c": 9.185, "beta": 96.26}, "sites": [["La", "4i", 0.0994, 0, 0.3706], ["La", "4i", 0.2945, 0, 0.8805], ["La", "4i", 0.3978, 0, 0.32], ["Co", "4i", 0.255, 0, 0.6268], ["In", "2a", 0, 0, 0]], "relaxed_in": "r²SCAN", "starting_structure": "a calculated one from the Alexandria database"}, "values": {"unscreened_plasma_energy_of_free_electrons_eV": 2.72, "least_unscreened_plasma_energy_over_polarisations_eV": 2.38, "polarisation_of_plasmon_and_onset": "in the direction in which the crystal conducts best", "lowest_plasmon_eV": 11.49, "interband_onset_eV": null, "reflectance_percent": {"450 nm": 58, "550 nm": 59, "633 nm": 60, "650 nm": 59}, "permittivity_at_633_nm": {"ε1": -3.1, "ε2": 25}, "interband_ε2": {"0.5 eV": 74, "0.75 eV": 53, "1 eV": 46, "1.25 eV": 35, "1.5 eV": 28, "2 eV": 24, "3 eV": 13, "5 eV": 5.8}, "plasmonic_quality_−ε1/ε2_at_633_nm": 0.12, "colour_CIELAB": {"L*": 82, "a*": -1, "b*": 1, "C*": 1}, "sunlight_absorbed_by_an_opaque_piece_percent": 38, "daylight_through_a_10_nm_film_percent": 20, "width_of_hyperbolic_range_eV": 0.0, "absorption_of_a_small_sphere_in_water_um2_per_um3": {"400 to 700 nm": 15, "700 to 1350 nm": 4.4}, "mean_interband_ε2_from_800_to_2500_nm": 45}, "ground_state": {"method": "r²SCAN", "program": "dft", "energy_above_hull_meV_per_atom": 65, "magnetic_order": "none"}, "notes_on_the_results": {"notes": ["The free electrons' plasma energy is 2.72 eV (3.0 at 28° from c, 2.7 along b and 2.4 at 22° from a). The plasmon is given for light polarised in the direction in which the crystal conducts best. With the transitions between bands, the lowest plasmon lies at 11.49 eV, where that polarisation's ε₁ rises through zero and ε₂, with the free electrons' part, is 0.60.", "For light polarised in the direction in which the crystal conducts best, the ε₂ of the transitions between bands is already over 1 at 0.3 eV, the lowest energy that is looked at, so no onset is given. A clear window, in which it stays under 1 just above the plasmon, is looked for only where the plasmon lies under 5 eV.", "At 633 nm, by axis, ε is −8.0 + 25i at 3° from c, −2.1 + 25i nearly perpendicular to the bc plane and 0.87 + 25i along b. Depending on the polarisation, the reflectance runs from 57 to 62%, a contrast of 5 points.", "The absorption of a small sphere of it in water has no strong, clear peak between 0.5 and 5 eV, but rises to 91 μm² per μm³ by 5 eV. The sphere's plasmon needs ε₁ near −3.5 and a small ε₂.", "From 0.44 eV to 2.05 eV, ε₁ is negative for one polarisation and positive for another. But to count as hyperbolic it has to be larger in size than ε₂ in both, and no such range is 0.05 eV wide. Within that stretch it comes nearest at 1.03 eV, where ε is −20 + 63i at 32° from c and 12 + 37i at 26° from a.", "The remaining notes are on the crystal's structure and ground state.", "Another structure of this formula, one built by analogy with a form of Sm₆Co₂In, in space group Immm, lies 22 meV per atom below the crystal."]}, "run_times": {"this_property": ["r²SCAN single point with independent-particle optics (9 atoms, 240 k-points, 210 bands, k·p interpolation between the k-points): 3.7 min on 4 vCPUs (Intel Xeon)."]}}